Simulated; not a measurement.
{"formula": "Cs3MgH5", "space_group": "I4/mcm", "property": "refractive index and optical absorption", "method": {"name": "r²SCAN by independent particles, moved to HSE06's gap, without excitons, local fields, phonons or spin–orbit coupling", "program": "dft", "known_error": "In our tests on 54 crystals with direct gaps over 1.2 eV, it missed the refractive index measured below the gap by 3% on average, while Abbe numbers were about a quarter too high, and absorption near the edge was often only half the measured."}, "notes": ["The onsets share the error of HSE06's gap. In our tests on 150 semiconductors to which it gave 1 to 4 eV, HSE06 missed the measured gap by 0.3 eV on average, and was up to about 1 eV too narrow in ionic ones.", "The remaining notes are on the crystal's structure and ground state.", "The gap in r²SCAN is typically 20 to 30% too narrow, by our tests."], "structure": {"cell": {"a": 8.327, "c": 12.77}, "sites": [["Cs", "4a", 0, 0, 0.25], ["Cs", "8h", 0.1792, 0.6792, 0], ["Mg", "4b", 0, 0.5, 0.25], ["H", "4c", 0, 0, 0], ["H", "16l", 0.1256, 0.6256, 0.3373]], "relaxed_in": "r²SCAN", "starting_structure": "a measured one, of the deuterated compound, from the Crystallography Open Database"}, "values": {"refractive_index_at_long_wavelengths": 1.69, "electronic_permittivity": 2.85, "refractive_index_at_589_nm": 1.73, "refractive_index_at_589_nm_by_polarisation": {"across c": 1.73, "along c": 1.74}, "birefringence_at_long_wavelengths": 0.008, "birefringence_at_589_nm": 0.01, "abbe_number": 21, "onset_of_direct_absorption_at_1_per_μm_eV": 3.74, "onset_above_band_gap_eV": 0.2, "onset_of_direct_absorption_at_10_per_μm_eV": 5.0, "direct_absorption_at_589_nm_per_μm": 0, "efficiency_of_an_ideal_solar_cell_0.5_μm_thick_by_direct_absorption_percent": 0.5}, "ground_state": {"method": "r²SCAN", "program": "dft", "energy_above_hull_meV_per_atom": 0, "magnetic_order": "none"}, "notes_on_the_results": {"notes": ["Every transition is moved up by 0.57 eV, which makes the least direct gap 3.54 eV, as in HSE06. That is also its band gap.", "The transition across r²SCAN's least direct gap, at Γ, is forbidden or nearly so: its Kane energy 2|p|²/m is under 0.01 eV. The first transition at that point whose mean Kane energy is 1 eV or more lies 1.48 eV higher.", "Some polarisation reaches 1 per μm at 3.69 eV, and at 3.87 eV all of them do, a spread of 0.18 eV. By axis, it is first reached at 3.87 eV across c and 3.69 eV along c.", "Up to 11 eV, the mean ε₂, smoothed, has peaks of 3.9 at 6.3 eV and 3.4 at 7.5 eV."]}, "run_times": {"this_property": ["HSE06 single point with band energies (18 atoms, 3×3×3 k-mesh, bands at 3 k-points): 20 s on 16 vCPUs (AMD EPYC).", "r²SCAN single point with independent-particle optics, 2 runs (18 atoms, 75 k-points): 11 s (1 k-point for the optics, 36 empty bands) and 3.8 min (81 empty bands) on 4 vCPUs (AMD EPYC).", "Together these used 21 vCPU-minutes."]}}